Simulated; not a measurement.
{"title": "Selective deposition: binding and first reactions of hexyne [3-hexyne] on a disordered RuO₂ layer on Ru(0001), with 3.8 OH per nm² (a model of ruthenium's native oxide)", "notation": "A star marks what is bound to the surface. ·H marks a molecule or ligand that has taken up a hydrogen.", "series": [{"series": "Selective deposition: hexyne [3-hexyne] on each surface", "what_changes": "the surface"}, {"series": "Selective deposition: each inhibitor on a disordered RuO₂ layer on Ru(0001), with 3.8 OH per nm² (a model of ruthenium's native oxide)", "what_changes": "the inhibitor"}], "method": {"slab": "The slab has 3 atomic layers of the metal, of which the lowest is held at the bulk's places, under 16 formula units of RuO₂ that a learned potential cooled from 1400 K. r²SCAN+rVV10 chose the places of three split water molecules, and then relaxed shaken forms and the potential's annealed ones, until 60 further shakes gained under 0.02 eV. For this record DFT relaxed all but the 25 held atoms of the slab's 132 (Ru₉₁H₆O₃₅), in a periodic cell of 13.49 by 13.49 Å at 120° (1.57 nm²) that is 32.5 Å high.", "dft": "Plane-wave PAW DFT, with a cutoff of 540 eV (around which the plane waves fade out), the single k-point (0.25, 0.25), Gaussian smearing of 0.2 eV and a dipole correction. Each gas is one molecule in a box, at the same cutoff. Structures were converged on r²SCAN+rVV10's own forces, to 0.03 eV/Å unless a doubt says otherwise, by our optimiser, in which a learned potential only chooses the next point. Each energy is then a single point with a search for lower electronic states, magnetic ones included. The values in optB88-vdW, rev-vdW-DF2 and RPBE are such single points on r²SCAN+rVV10's structures, and not those methods' own minima or saddles. RPBE has no dispersion term, so can put a state that dispersion binds, as it does a large adsorbed molecule, far too high.", "search_for_poses": "Poses of the whole molecule were proposed by the learned potential PET-MAD-S 1.6.0, the learned potential PET-OMat-S 1.0.0 and another learned potential, from 320 starts and by brief heating. DFT relaxed 10 of the lowest. The bound state is the lowest that stayed whole, of those and of the reactions' own starts, and a lower one may exist.", "search_for_reactions": "The sorts of reaction were chosen by rule, from the molecule's groups and the face's sites. Each was searched with the potential PET-MAD (PET-MAD-S 1.6, learned from r²SCAN without spin), with D3(BJ) added, from many docked starts at a few sites of each kind and from the lowest poses, by climbing from half-made bonds and by driving them. DFT followed the likeliest paths of the likeliest sorts, going by their tops and by how firmly their products are held. A product is its own path's, and a lower one may lie at another site. A saddle has a negative curvature in DFT, and was followed down on both sides. No barrier was searched for between the gas, the bound state and a path's own start. A lower path, or another reaction altogether, may exist.", "warnings": "The optimiser's points go through the program's interface for dynamics, which can warn of a trajectory's energy whenever the search jumps to an unrelated structure. A real change of electronic state at a given structure shows against its single point, and is then listed as a doubt.", "states": "All of these are r²SCAN+rVV10's, unless a key names another method. An atom's number is its place in the cell, and a bonded neighbour is any atom within about 1.3 times the sum of the covalent radii, which at a saddle can be a mere contact. Energies count from the surface before the step, with any arriving gas far away. An imaginary wavenumber is from DFT's curvature along a direction that the optimiser's model gave, so its size is a lower limit. Atoms' moments are Hirshfeld's. Where a molecule has no bound empty level, its LUMO is a state of its box. A d band's centre is taken from 10 eV below the Fermi level to 5 eV above. The dipole is the whole cell's, and is positive where its positive end is on top. Lists of vibrations hold the other atoms still, and so can give a smaller imaginary one. Positions are those of the molecule and the atoms that hold it, with the vacuum along +z."}, "known_errors": ["This method's transition states missed our check against measurements: r²SCAN+rVV10 put 18 of 19, mostly of small molecules on silicon and metals, lower against the gas than experiments do, and was off by 0.38 eV on average (76% of their mean size, or 3.7 decades in a rate at 250 °C), and rev-vdW-DF2 by 0.30 eV (59%). A second check judged r²SCAN+rVV10's mean errors by pass marks that we fixed beforehand. Its measurements are mostly of small molecules, and its desorptions mostly of weakly bound ones, near 200 K. The 55 free-energy barriers to desorption from metals were 22% off, mostly too high, which passes, but is no better than guessing one value for all (rev-vdW-DF2 was 30% off, mostly too low, and misses). Without Au and Ag r²SCAN+rVV10's error is 32%, which would miss. The 31 on bare oxides and graphite were 18% off, which passes (rev-vdW-DF2 was 29% off, and misses). The 20 prefactors of desorption were 1.5 decades off, mostly too high, which only just passes, but is no better than guessing one value for all. The 16 free-energy barriers to a first reaction on metals were 26% off, mostly too low, which misses (rev-vdW-DF2 was 26% off, mostly too low, and misses). The 14 free-energy barriers to a layer's decomposition on metals were 51% off, mostly too high, which misses, and is no better than guessing one value for all (rev-vdW-DF2 was 50% off, and misses). The worst was four times too high, in a perfect layer that left its fragments no free site, and 3 more layers gave no value. The 10 chances that a precursor reacts at a collision were 4.2 decades off, too high in 8, which misses, and is no better than guessing one value for all (rev-vdW-DF2 was 4.0 decades off, too high in 8, and misses). About half of those references are our estimates from the dose that saturates a face, whereas the calculation is for its best site. The 12 chances that H₂ or CH₄ reacts at a collision with a metal were 1.6 decades off, too high in 12, which passes (rev-vdW-DF2 was 1.0 decades off, too high in 10, and passes). The 43 full layers' densities were 27% off, which misses. On metals the outcome was right for 42 of 43 molecules that react on heating, and 18 of 27 that leave whole, which misses. Another 5 of its slowest cases hadn't ended. No rate was checked for a precursor of Mo, Ru or Hf, on a native oxide, or for any precursor on a layer.", "In r²SCAN+rVV10, 39 bound states moved by 0.02 eV on average (1% of the binding), and by 0.2 eV at most. The tops of 34 fastest reactions moved by 0.11 eV (11% of the barrier): four were lower by 0.1 to 0.5 eV, and three were higher, the worst by 0.8 and 1.2 eV. Once a slower reaction's top fell by 0.5 eV, which made it the fastest. Both searches share their potentials and their rules for sites, so they can miss the same path.", "Outside the rates, energies are electronic ones, extrapolated to no smearing, with no zero-point, thermal or entropy terms and no spin–orbit coupling. They hold for this slab and coverage, and the slab's size wasn't varied for this case.", "The face is one ideal slab, without steps, defects or impurities other than any that its description names, and it carries one such molecule in each cell.", "These are calculated steps on ideal slabs, and no forecast of whether or where a film grows, even where the methods agree. A rule that we built on such steps called 22 of 50 published cases of selective deposition rightly (44%), where always saying “no selectivity” gets 25."], "binding": {"value": {"quantity": "adsorption energy, which is negative where it binds. With its sign turned it's the barrier to desorption, if none lies in the way of adsorption", "eV": {"r²SCAN+rVV10": -1.39, "optB88-vdW": -1.23, "rev-vdW-DF2": -1.0, "RPBE": 0.68}, "agreement": "The slab's 3 methods with dispersion agree on the sign, and span 0.39 eV, or 28% of r²SCAN+rVV10's value. RPBE, without dispersion, has the opposite sign to r²SCAN+rVV10."}, "relaxed_poses_above_the_lowest_in_r²SCAN+rVV10_eV": "0.00 (it reacted), 0.00 (it reacted), 0.02 (it reacted), 0.30 (it reacted), 0.45 (it reacted), 0.51 (it reacted), 0.58 (it reacted), 1.16 (it reacted), 1.43 (it reacted), 1.97. These are the relaxations' own energies, before any search for a lower magnetic state.", "held_by": "2 bonds between its C and the face's Ru", "shortest_distances_Å": {"its C to the face's Ru": 2.06}, "its_most_stretched_bond": "C–C, by 5%", "states": {"the surface alone": {"bonded_neighbours_Å": {"Ru88": "O120 1.92, O98 1.94, O119 2.02, O92 2.08, O127 2.12, Ru55 2.67, Ru56 2.75, Ru51 2.80"}, "bader_charges_e": {"Ru88": 1.38}, "moments_muB": {"cell": -3.83, "Ru88": -0.72}, "work_function_eV": 5.54, "d_band_centres_from_the_fermi_level_eV": {"Ru88": -1.61}, "cell's_moment_by_method_muB": {"r²SCAN+rVV10": 3.8, "rev-vdW-DF2": 0.0, "optB88-vdW": 0.0, "RPBE": 0.4}, "dipole_e_Å": -0.24}, "the free molecule": {"bonded_neighbours_Å": {"C133": "H141 1.09, H139 1.09, H140 1.09, C134 1.53", "C135": "C136 1.21, C134 1.45", "C136": "C135 1.21, C137 1.45"}, "bader_charges_e": {"C133": 0.06, "C135": -0.21, "C136": -0.21}, "homo_lumo_gap_eV": {"r²SCAN+rVV10": 5.93}}, "the bound molecule": {"bonded_neighbours_Å": {"Ru88": "O98 1.93, O120 1.98, O92 2.09, O119 2.14, O127 2.21, C136 2.06, C135 2.09", "C133": "H139 1.09, H140 1.09, H141 1.09, C134 1.53", "C135": "C136 1.27, C134 1.47, Ru88 2.09", "C136": "C135 1.27, C137 1.46, Ru88 2.06"}, "bader_charges_e": {"Ru88": 1.54, "C133": 0.05, "C135": -0.14, "C136": -0.21, "sum over the atoms from the gas": 0.19}, "moments_muB": {"cell": -1.68, "Ru88": -0.44, "C133": 0.0, "C135": -0.05, "C136": -0.04}, "work_function_eV": 4.94, "dipole_e_Å": 0.29}}, "vibrations": {"method": "r²SCAN+rVV10, harmonic, with imaginary wavenumbers written as negative", "moving_atoms": "C6H11O", "zero_point_energy_less_the_reactants_eV": 0.04, "wavenumbers_per_cm": [3717, 3130, 3116, 3106, 3095, 3083, 3066, 3027, 3022, 3019, 3006, 1942, 1491, 1482, 1472, 1468, 1439, 1417, 1381, 1380, 1315, 1302, 1272, 1259, 1126, 1076, 1071, 1059, 1056, 989, 935, 829, 800, 791, 772, 729, 625, 510, 502, 430, 361, 352, 296, 246, 233, 213, 197, 162, 151, 146, 102, 97, 76, 69]}, "positions_Å": "Ru88 2.73 -0.10 13.06; O92 3.72 -1.58 11.98; O98 1.24 0.76 12.18; O119 1.12 -1.50 13.09; O120 3.91 1.16 12.09; O127 4.67 -0.49 14.05; C133 2.42 2.65 16.67; C134 3.14 2.32 15.36; C135 2.63 1.08 14.78; C136 2.13 -0.06 15.03; C137 1.60 -1.13 15.87; C138 2.47 -2.40 15.85; H139 1.36 2.79 16.49; H140 2.84 3.56 17.09; H141 2.55 1.84 17.39; H142 4.22 2.22 15.53; H143 3.04 3.17 14.68; H144 1.55 -0.72 16.89; H145 0.58 -1.37 15.56; H146 2.41 -2.87 14.86; H147 2.09 -3.12 16.56; H148 3.51 -2.18 16.06"}, "notes_on_the_binding": ["In optB88-vdW the atoms' moments differ much from r²SCAN+rVV10's in the surface alone and the bound molecule.", "In rev-vdW-DF2 the atoms' moments differ much from r²SCAN+rVV10's in the surface alone and the bound molecule.", "In RPBE the atoms' moments differ much from r²SCAN+rVV10's in the surface alone and the bound molecule."], "reactions": [{"sort": "a reaction in which the face's O–H bond parts", "equation": "hexyne → C₆H₁₀*, with new covalent bonds (path 1 of 2)", "reacting_bonds": {"where_the_path's_search_began": "as in a pose that reacted while it was relaxed", "bonds_to_form": ["C135–O116", "C136–O124"], "bonds_to_break": ["O124–H125"]}, "outcome": "One saddle was found on the path.", "doubts": ["Some of these results are doubtful; see the notes after them."], "values": [{"quantity": "barrier, from the bound molecule to the highest saddle", "eV": {"r²SCAN+rVV10": 1.16, "optB88-vdW": 0.82, "rev-vdW-DF2": 0.78, "RPBE": 0.26}, "agreement": "The slab's 3 methods with dispersion span 0.38 eV, or 33% of r²SCAN+rVV10's value."}, {"quantity": "energy of the highest saddle, from the reactants apart", "eV": {"r²SCAN+rVV10": -0.24, "optB88-vdW": -0.41, "rev-vdW-DF2": -0.23, "RPBE": 0.94}, "agreement": "The slab's 3 methods with dispersion agree on the sign, and span 0.18 eV, or 75% of r²SCAN+rVV10's value. RPBE, without dispersion, has the opposite sign to r²SCAN+rVV10."}, {"quantity": "reaction energy with all the products on the surface, from the reactants apart", "eV": {"r²SCAN+rVV10": -3.33, "optB88-vdW": -3.16, "rev-vdW-DF2": -3.07, "RPBE": -1.85}, "agreement": "The slab's 3 methods with dispersion agree on the sign, and span 0.26 eV, or 8% of r²SCAN+rVV10's value. RPBE, without dispersion, has the same sign as r²SCAN+rVV10."}], "notes": ["Where two minima follow each other on the path, the saddle between them wasn't located. They can differ in conformation or in bonding.", "In optB88-vdW the atoms' moments differ much from r²SCAN+rVV10's in the surface before the step, intermediate 1, the saddle, intermediate 2 and the path's end.", "In rev-vdW-DF2 the atoms' moments differ much from r²SCAN+rVV10's in the surface before the step, intermediate 1, the saddle, intermediate 2 and the path's end.", "In RPBE the atoms' moments differ much from r²SCAN+rVV10's in the surface before the step, intermediate 1, the saddle, intermediate 2 and the path's end."], "states": [{"state": "the path's start", "is": "a minimum", "energy_eV": -0.41, "lengths_Å": {"C135–O116": 3.38, "C136–O124": 2.97, "O124–H125": 0.97}}, {"state": "intermediate 1", "is": "a minimum", "energy_eV": -0.68, "lengths_Å": {"C135–O116": 3.28, "C136–O124": 3.27, "O124–H125": 0.97}, "bonded_neighbours_Å": {"O116": "Ru100 1.91, Ru103 1.94", "O124": "H125 0.97, Ru100 1.90", "H125": "O124 0.97", "C135": "C136 1.21, C134 1.45", "C136": "C135 1.21, C137 1.45"}, "bader_charges_e": {"O116": -0.82, "O124": -0.97, "H125": 0.58, "C135": -0.21, "C136": -0.21, "sum over the atoms from the gas": 0.07}, "moments_muB": {"cell": -3.86, "O116": -0.18, "O124": -0.16, "H125": -0.01, "C135": 0.0, "C136": 0.0}, "work_function_eV": 5.31, "dipole_e_Å": -0.04}, {"state": "the saddle", "is": "a saddle", "energy_eV": -0.24, "lengths_Å": {"C135–O116": 2.04, "C136–O124": 2.36, "O124–H125": 0.97}, "angles_deg": {"H125–O124–C136": 91}, "imaginary_wavenumber_per_cm": 242, "bonded_neighbours_Å": {"O116": "Ru100 1.89, Ru103 1.99", "O124": "H125 0.97, Ru100 1.91", "H125": "O124 0.97", "C135": "C136 1.24, C134 1.46", "C136": "C135 1.24, C137 1.45"}, "bader_charges_e": {"O116": -0.79, "O124": -0.95, "H125": 0.59, "C135": -0.03, "C136": -0.13, "sum over the atoms from the gas": 0.39}, "moments_muB": {"cell": -3.06, "O116": -0.01, "O124": -0.01, "H125": 0.0, "C135": 0.0, "C136": 0.0}, "work_function_eV": 4.63, "dipole_e_Å": 0.56}, {"state": "intermediate 2", "is": "a minimum", "energy_eV": -3.02, "lengths_Å": {"C135–O116": 1.38, "C136–O124": 1.4, "O124–H125": 1.01}, "bonded_neighbours_Å": {"O116": "C135 1.38, Ru100 2.05, Ru103 2.10", "O124": "H125 1.01, C136 1.40, Ru100 2.08", "H125": "O124 1.01", "C135": "C136 1.34, C134 1.49, O116 1.38", "C136": "C135 1.34, C137 1.48, O124 1.40"}, "bader_charges_e": {"O116": -1.07, "O124": -1.18, "H125": 0.66, "C135": 0.51, "C136": 0.44, "sum over the atoms from the gas": 1.26}, "moments_muB": {"cell": -1.68, "O116": 0.0, "O124": 0.0, "H125": 0.0, "C135": 0.0, "C136": 0.0}, "work_function_eV": 4.52, "dipole_e_Å": 0.65}, {"state": "the path's end", "is": "a minimum", "energy_eV": -3.33, "lengths_Å": {"C135–O116": 1.37, "C136–O124": 1.33, "O124–H125": 1.62}, "bonded_neighbours_Å": {"O116": "C135 1.37, Ru100 2.05, Ru103 2.12", "O124": "C136 1.33, Ru100 2.01", "H125": "O107 0.99", "C135": "O116 1.37, C136 1.37, C134 1.49", "C136": "O124 1.33, C135 1.37, C137 1.49"}, "bader_charges_e": {"O116": -1.07, "O124": -1.13, "H125": 0.65, "C135": 0.49, "C136": 0.62, "sum over the atoms from the gas": 1.42}, "moments_muB": {"cell": -1.96, "O116": -0.01, "O124": -0.04, "H125": 0.0, "C135": -0.04, "C136": -0.01}, "work_function_eV": 4.61, "dipole_e_Å": 0.57, "other_bonds_since_the_reactants": "O107–H125 formed"}], "vibrations_at_its_top": {"method": "r²SCAN+rVV10, harmonic, with imaginary wavenumbers written as negative", "moving_atoms": "C6H11O2", "zero_point_energy_less_the_reactants_eV": 0.03, "wavenumbers_per_cm": [3593, 3123, 3122, 3113, 3104, 3048, 3035, 3032, 3031, 2996, 2981, 2101, 1492, 1491, 1475, 1472, 1446, 1442, 1406, 1384, 1332, 1323, 1276, 1275, 1145, 1089, 1078, 1076, 1068, 1005, 996, 923, 779, 777, 722, 636, 591, 564, 536, 448, 411, 391, 348, 299, 272, 263, 220, 208, 171, 167, 132, 106, 76, 58, 42, 38, -253]}, "positions_Å": {"the saddle": "Ru100 5.79 5.99 13.48; Ru103 8.28 5.86 13.24; O116 7.11 7.03 14.34; O124 5.76 4.83 15.00; H125 6.47 4.16 14.93; C133 8.98 8.75 15.93; C134 7.60 8.42 16.49; C135 7.20 7.02 16.38; C136 6.86 5.90 16.78; C137 6.62 4.75 17.65; C138 7.59 3.58 17.44; H139 9.75 8.10 16.35; H140 9.24 9.79 16.15; H141 9.00 8.63 14.85; H142 6.85 9.04 15.99; H143 7.56 8.68 17.55; H144 6.72 5.12 18.68; H145 5.59 4.41 17.53; H146 7.42 3.08 16.48; H147 7.45 2.85 18.23; H148 8.62 3.92 17.46", "the path's end": "Ru100 5.78 6.06 13.46; Ru103 8.29 5.87 13.28; O107 5.16 2.68 13.76; O116 7.16 6.97 14.69; O124 5.76 4.83 15.05; H125 5.38 3.38 14.43; C133 9.26 7.58 16.66; C134 7.79 7.30 16.99; C135 7.09 6.48 15.97; C136 6.37 5.32 16.12; C137 6.25 4.51 17.37; C138 7.24 3.34 17.37; H139 9.82 6.65 16.52; H140 9.72 8.15 17.46; H141 9.34 8.16 15.74; H142 7.26 8.25 17.09; H143 7.71 6.79 17.96; H144 6.41 5.14 18.25; H145 5.23 4.13 17.43; H146 7.10 2.71 16.49; H147 7.11 2.73 18.27; H148 8.27 3.71 17.35"}, "notes_on_the_results": {"doubts": ["O124–H125 parted between intermediate 2 and the path's end, where no saddle was located, so the saddles given are those of other parts of the step."]}}, {"sort": "a reaction in which its C bonds to the face's O", "equation": "hexyne → C₆H₁₀*, with new covalent bonds (path 2 of 2)", "reacting_bonds": {"where_the_path's_search_began": "as in a pose that reacted while it was relaxed", "bonds_to_form": ["C136–O116", "C135–O124"]}, "outcome": "One saddle was found on the path. The product has a lower form, which a learned potential found and DFT relaxed, and the way to it wasn't calculated. The reaction energy is that form's.", "values": [{"quantity": "barrier, from the bound molecule to the highest saddle", "eV": {"r²SCAN+rVV10": 1.18, "optB88-vdW": 0.86, "rev-vdW-DF2": 0.8, "RPBE": 0.13}, "agreement": "The slab's 3 methods with dispersion span 0.38 eV, or 32% of r²SCAN+rVV10's value."}, {"quantity": "energy of the highest saddle, from the reactants apart", "eV": {"r²SCAN+rVV10": -0.22, "optB88-vdW": -0.37, "rev-vdW-DF2": -0.21, "RPBE": 0.82}, "agreement": "The slab's 3 methods with dispersion agree on the sign, and span 0.16 eV, or 73% of r²SCAN+rVV10's value. RPBE, without dispersion, has the opposite sign to r²SCAN+rVV10."}, {"quantity": "reaction energy with all the products on the surface, from the reactants apart", "eV": {"r²SCAN+rVV10": -3.35, "optB88-vdW": -3.18, "rev-vdW-DF2": -3.1, "RPBE": -1.93}, "agreement": "The slab's 3 methods with dispersion agree on the sign, and span 0.25 eV, or 7% of r²SCAN+rVV10's value. RPBE, without dispersion, has the same sign as r²SCAN+rVV10."}], "notes": ["In optB88-vdW the atoms' moments differ much from r²SCAN+rVV10's in the surface before the step, the path's start, the saddle, the path's end and the settled product.", "In rev-vdW-DF2 the atoms' moments differ much from r²SCAN+rVV10's in the surface before the step, the path's start, the saddle, the path's end and the settled product.", "In RPBE the atoms' moments differ much from r²SCAN+rVV10's in the surface before the step, the path's start, the saddle, the path's end and the settled product."], "states": [{"state": "the saddle", "is": "a saddle", "energy_eV": -0.22, "lengths_Å": {"C136–O116": 2.05, "C135–O124": 2.3}, "imaginary_wavenumber_per_cm": 231, "bonded_neighbours_Å": {"O116": "Ru100 1.88, Ru103 1.98", "O124": "H125 0.97, Ru100 1.91", "C135": "C136 1.24, C134 1.45", "C136": "C135 1.24, C137 1.46"}, "bader_charges_e": {"O116": -0.79, "O124": -0.95, "C135": -0.11, "C136": -0.05, "sum over the atoms from the gas": 0.38}, "moments_muB": {"cell": -3.36, "O116": -0.01, "O124": 0.0, "C135": -0.01, "C136": 0.0}, "work_function_eV": 4.63, "dipole_e_Å": 0.55}, {"state": "the settled product", "bonded_neighbours_Å": {"O116": "C136 1.37, Ru100 2.05, Ru103 2.10", "O124": "C135 1.33, Ru100 2.01", "C135": "O124 1.33, C136 1.37, C134 1.49", "C136": "O116 1.37, C135 1.37, C137 1.48"}, "bader_charges_e": {"O116": -1.07, "O124": -1.12, "C135": 0.62, "C136": 0.49}, "moments_muB": {"cell": -2.89, "O116": 0.01, "O124": 0.05, "C135": 0.02, "C136": 0.05}, "work_function_eV": 4.61, "dipole_e_Å": 0.57}]}, {"sort": "scission of one of its C–H bonds", "equation": "hexyne → C₆H₉* + H*, by C–H scission", "reacting_bonds": {"where_the_path's_search_began": "at a C bonded to two C and two H, with the molecule's H brought to an O atom bonded to two Ru, and its C to a Ru atom bonded to five O", "bonds_to_form": ["H142–O107"], "bonds_to_break": ["C134–H142"], "pairs_that_the_search_drew_together": ["C134–Ru88"]}, "outcome": "One saddle was found on the path.", "values": [{"quantity": "barrier, from the bound molecule to the highest saddle", "eV": {"r²SCAN+rVV10": 1.25, "optB88-vdW": 1.24, "rev-vdW-DF2": 1.18, "RPBE": 0.97}, "agreement": "The slab's 3 methods with dispersion span 0.07 eV, or 6% of r²SCAN+rVV10's value."}, {"quantity": "energy of the highest saddle, from the reactants apart", "eV": {"r²SCAN+rVV10": -0.15, "optB88-vdW": 0.01, "rev-vdW-DF2": 0.18, "RPBE": 1.66}, "agreement": "The slab's 3 methods with dispersion disagree on the sign, and span 0.33 eV, or 220% of r²SCAN+rVV10's value. RPBE, without dispersion, has the opposite sign to r²SCAN+rVV10."}, {"quantity": "reaction energy with all the products on the surface, from the reactants apart", "eV": {"r²SCAN+rVV10": -1.02, "optB88-vdW": -0.83, "rev-vdW-DF2": -0.59, "RPBE": 0.93}, "agreement": "The slab's 3 methods with dispersion agree on the sign, and span 0.43 eV, or 42% of r²SCAN+rVV10's value. RPBE, without dispersion, has the opposite sign to r²SCAN+rVV10."}], "notes": ["In optB88-vdW the atoms' moments differ much from r²SCAN+rVV10's in the surface before the step, the path's start, the saddle and the path's end.", "In rev-vdW-DF2 the atoms' moments differ much from r²SCAN+rVV10's in the surface before the step, the path's start, the saddle and the path's end.", "In RPBE the atoms' moments differ much from r²SCAN+rVV10's in the surface before the step, the path's start, the saddle and the path's end."], "states": [{"state": "the saddle", "is": "a saddle", "energy_eV": -0.15, "lengths_Å": {"H142–O107": 1.16, "C134–H142": 1.45, "C134–Ru88": 3.27}, "angles_deg": {"C134–H142–O107": 153}, "imaginary_wavenumber_per_cm": 1393, "bonded_neighbours_Å": {"Ru88": "O98 1.94, O120 2.01, O92 2.07, O119 2.15, O127 2.21, C136 1.95, C135 2.10", "O107": "H142 1.16, Ru79 1.89, Ru121 1.97", "C134": "H143 1.09, C135 1.38, C133 1.51", "H142": "O107 1.16"}, "bader_charges_e": {"Ru88": 1.55, "O107": -0.94, "C134": -0.08, "H142": 0.46, "sum over the atoms from the gas": 0.52}, "moments_muB": {"cell": -3.41, "Ru88": -0.01, "O107": 0.07, "C134": 0.0, "H142": 0.0}, "work_function_eV": 4.79, "dipole_e_Å": 0.42, "other_bonds_since_the_reactants": "Ru88–C135 and Ru88–C136 formed, and Ru51–Ru88, Ru55–Ru88 and Ru56–Ru88 parted"}, {"state": "the path's end", "is": "a minimum", "energy_eV": -1.02, "lengths_Å": {"H142–O107": 0.98, "C134–H142": 2.71, "C134–Ru88": 3.33}, "bonded_neighbours_Å": {"Ru88": "C136 1.95, C135 2.20, O98 1.96, O120 2.01, O92 2.06, O119 2.11, O127 2.20", "O107": "H142 0.98, Ru79 1.96, Ru121 2.03", "C134": "H143 1.08, C135 1.33, C133 1.48", "H142": "O107 0.98"}, "bader_charges_e": {"Ru88": 1.52, "O107": -1.03, "C134": 0.09, "H142": 0.62, "sum over the atoms from the gas": 0.85}, "moments_muB": {"cell": -0.43, "Ru88": 0.01, "O107": 0.02, "C134": 0.01, "H142": 0.0}, "work_function_eV": 4.64, "dipole_e_Å": 0.55, "other_bonds_since_the_reactants": "Ru88–C135 and Ru88–C136 formed, and Ru51–Ru88, Ru55–Ru88 and Ru56–Ru88 parted"}]}, {"sort": "addition of the face's O–H across its C≡C bond", "equation": "O–H* + hexyne → O–(hexyne·H)*", "reacting_bonds": {"where_the_path's_search_began": "at an O atom bonded to two Ru, with the proton of a neighbour, an OH bonded to two Ru", "bonds_to_form": ["H131–C135", "C136–O111"], "bonds_to_break": ["O130–H131"]}, "outcome": "Two saddles were found on the path.", "doubts": ["Some of these results are doubtful; see the notes after them."], "values": [{"quantity": "barrier, from the bound molecule to the highest saddle", "eV": {"r²SCAN+rVV10": 1.55, "optB88-vdW": 1.6, "rev-vdW-DF2": 1.44, "RPBE": 1.23}, "agreement": "The slab's 3 methods with dispersion span 0.16 eV, or 10% of r²SCAN+rVV10's value."}, {"quantity": "energy of the highest saddle, from the reactants apart", "eV": {"r²SCAN+rVV10": 0.16, "optB88-vdW": 0.37, "rev-vdW-DF2": 0.43, "RPBE": 1.91}, "agreement": "The slab's 3 methods with dispersion agree on the sign, and span 0.27 eV, or 169% of r²SCAN+rVV10's value. RPBE, without dispersion, has the same sign as r²SCAN+rVV10."}, {"quantity": "largest rise to a saddle on the path itself, between the two states that give it in r²SCAN+rVV10", "definition": "The energy of saddle 2 less that of intermediate 2. It's the path's largest rise from a minimum to a later saddle.", "eV": {"r²SCAN+rVV10": 1.64, "optB88-vdW": 1.64, "rev-vdW-DF2": 1.65, "RPBE": 2.11}, "agreement": "The slab's 3 methods with dispersion span 0.01 eV, or 1% of r²SCAN+rVV10's value."}, {"quantity": "reaction energy with all the products on the surface, from the reactants apart", "eV": {"r²SCAN+rVV10": -1.78, "optB88-vdW": -1.63, "rev-vdW-DF2": -1.51, "RPBE": -0.55}, "agreement": "The slab's 3 methods with dispersion agree on the sign, and span 0.27 eV, or 15% of r²SCAN+rVV10's value. RPBE, without dispersion, has the same sign as r²SCAN+rVV10."}], "notes": ["Where two minima follow each other on the path, the saddle between them wasn't located. They can differ in conformation or in bonding.", "In optB88-vdW the atoms' moments differ much from r²SCAN+rVV10's in the surface before the step, the path's start, saddle 1, intermediate 2, saddle 2 and the path's end.", "In rev-vdW-DF2 the atoms' moments differ much from r²SCAN+rVV10's in the surface before the step, the path's start, saddle 1, intermediate 2, saddle 2 and the path's end.", "In RPBE the atoms' moments differ much from r²SCAN+rVV10's in the surface before the step, the path's start, saddle 1, intermediate 2, saddle 2 and the path's end."], "states": [{"state": "saddle 2", "is": "a saddle", "energy_eV": 0.16, "lengths_Å": {"H131–C135": 1.43, "C136–O111": 1.34, "O130–H131": 1.13}, "angles_deg": {"O130–H131–C135": 127}, "imaginary_wavenumber_per_cm": 1710, "bonded_neighbours_Å": {"O111": "C136 1.34, Ru91 1.96", "O130": "H131 1.13, Ru94 1.98, Ru118 2.14", "H131": "O130 1.13", "C135": "C136 1.41, C134 1.48, Ru118 2.07", "C136": "O111 1.34, C135 1.41, C137 1.51, Ru118 2.30"}, "bader_charges_e": {"O111": -1.03, "O130": -0.91, "H131": 0.42, "C135": -0.22, "C136": 0.54, "sum over the atoms from the gas": 0.67}, "moments_muB": {"cell": -5.26, "O111": -0.13, "O130": -0.13, "H131": -0.03, "C135": -0.25, "C136": -0.03}, "work_function_eV": 5.13, "dipole_e_Å": 0.13, "other_bonds_since_the_reactants": "Ru118–C135 and Ru118–C136 formed, and Ru53–O89 and O111–Ru118 parted"}, {"state": "the path's end", "is": "a minimum", "energy_eV": -1.78, "lengths_Å": {"H131–C135": 1.09, "C136–O111": 1.34, "O130–H131": 2.76}, "bonded_neighbours_Å": {"O111": "C136 1.34, Ru91 1.95", "O130": "Ru118 1.81, Ru94 1.99", "H131": "C135 1.09", "C135": "H131 1.09, C136 1.43, C134 1.50, Ru118 2.14", "C136": "O111 1.34, C135 1.43, C137 1.51, Ru118 2.31"}, "bader_charges_e": {"O111": -1.05, "O130": -0.8, "H131": 0.04, "C135": -0.11, "C136": 0.55, "sum over the atoms from the gas": 0.73}, "moments_muB": {"cell": -5.9, "O111": -0.09, "O130": -0.11, "H131": -0.01, "C135": 0.0, "C136": -0.02}, "work_function_eV": 5.15, "dipole_e_Å": 0.11, "other_bonds_since_the_reactants": "Ru118–C135 and Ru118–C136 formed, and O111–Ru118 parted"}], "notes_on_the_results": {"doubts": ["By the path's start, O87–Ru121 parted too. The energies include that.", "A lower electronic state turned up at the path's start, and was relaxed there. The path itself was followed in a higher one.", "The single point of saddle 1 has a force of 0.29 eV/Å, where the run that made its structure had 0.02.", "The single point of intermediate 1 has a force of 0.27 eV/Å, where the run that made its structure had 0.03.", "The program warned of the electronic state or energy of intermediate 1 (lower energy magnetic state).", "The single point of the path's end has a force of 0.28 eV/Å, where the run that made its structure had 0.03."]}}], "rates": {"about": "Rates are by transition-state theory, from each named method's energies on r²SCAN+rVV10's structures, with a value for each temperature. The spread is the range of the methods' logarithms. rev-vdW-DF2 and optB88-vdW are close kin, so their agreement shows little. Gases are ideal, with their translation, rigid rotation, symmetry number and spin. Calculated vibrations are r²SCAN+rVV10's harmonic ones, of the whole molecule and of the surface's light atoms that it engages. A small imaginary one counts as real, and any under 50 cm⁻¹ is raised to that. Estimated vibrations come from a rule of ours, which turns a gas's rigid motions into soft vibrations and is fitted to calculated ones, so their prefactors are only typical ones. On 919 calculated states, most of them outside that fit, it misses the free energy's thermal part by 12% on average (about 13-fold in a rate at 280 °C), and by far more with bulky ligands, so it's shifted to match a like calculated state where there is one. Every site is taken to cover 0.2 nm², to match the calculated one, to ignore its neighbours and to trap each molecule that strikes it while it's empty. Desorption follows from that by detailed balance. “At once” marks a constant over kT/h, about 10¹³ s⁻¹, where this theory fails and no spread is given. A reaction's rate is how fast an unreacted site is converted for good, if that were its only reaction. A product can fall back until its by-product leaves, or until a further step uses it up, which is assumed to take a second. Only the time that a site spends unreacted is counted, so a rate can exceed that step's. The rate includes the wait for a molecule, so it can't exceed the collisions, and methods that all reach that limit may still differ on the barrier. Tunnelling, other conformers and a weakly bound molecule's free gliding are left out, so the spread isn't the whole error. These are single steps on an ideal face, and not rates of growth.", "celsius": [150, 250, 350, 450], "gas_pressure_Pa": 10, "log10_collisions_with_a_site_per_second": [4.5, 4.4, 4.4, 4.3], "the_whole_molecule": {"vibrations": "calculated", "entropy_of_adsorption_J_per_mol_K_at_250_C_and_1_bar": -206, "desorption": {"log10_prefactor_per_second_at_250_C": 19.0, "arrhenius_activation_energy_eV_at_250_C": {"r²SCAN+rVV10": 1.31, "rev-vdW-DF2": 0.92, "optB88-vdW": 1.14}, "log10_rate_constant_per_second": {"r²SCAN+rVV10": [3.3, 6.4, 8.4, 9.8], "rev-vdW-DF2": [8.0, 10.1, 11.5, 12.5], "optB88-vdW": [5.3, 7.9, 9.7, 10.9], "spread": [4.7, 3.7, 3.1, 2.7]}}, "log10_share_of_sites_taken_if_it_did_not_react": {"r²SCAN+rVV10": [0.0, -2.0, -4.0, -5.5], "rev-vdW-DF2": [-3.5, -5.7, -7.1, -8.2], "optB88-vdW": [-0.9, -3.5, -5.3, -6.6], "spread": [3.5, 3.7, 3.1, 2.7]}}, "reactions": [{"equation": "hexyne → C₆H₁₀*, with new covalent bonds (path 1 of 2)", "vibrations": "calculated", "over_its_transition_state_from_the_bound_molecule": {"log10_prefactor_per_second_at_250_C": 13.8, "arrhenius_activation_energy_eV_at_250_C": {"r²SCAN+rVV10": 1.17, "rev-vdW-DF2": 0.78, "optB88-vdW": 0.83}, "log10_rate_constant_per_second": {"r²SCAN+rVV10": [-0.1, 2.6, 4.4, 5.7], "rev-vdW-DF2": [4.5, 6.3, 7.5, 8.4], "optB88-vdW": [3.9, 5.8, 7.1, 8.0], "spread": [4.6, 3.7, 3.1, 2.7]}}, "log10_reverse_rate_constant_per_second": {"r²SCAN+rVV10": [-21.7, -14.8, -10.1, -6.7], "rev-vdW-DF2": [-18.7, -12.4, -8.0, -4.9], "optB88-vdW": [-17.7, -11.5, -7.3, -4.3], "spread": [4.0, 3.3, 2.8, 2.4]}, "log10_chance_that_a_colliding_molecule_reacts_before_it_leaves": {"r²SCAN+rVV10": [-3.4, -3.8, -4.0, -4.1], "rev-vdW-DF2": [-3.5, -3.8, -4.0, -4.1], "optB88-vdW": [-1.4, -2.1, -2.6, -2.9], "spread": [2.1, 1.7, 1.4, 1.2]}, "log10_rate_per_site_per_second_if_it_were_the_only_reaction": {"r²SCAN+rVV10": [-0.1, 0.6, 0.4, 0.2], "rev-vdW-DF2": [0.9, 0.6, 0.3, 0.2], "optB88-vdW": [3.0, 2.3, 1.8, 1.4], "spread": [3.1, 1.7, 1.5, 1.2]}}, {"equation": "hexyne → C₆H₁₀*, with new covalent bonds (path 2 of 2)", "vibrations": "calculated and estimated", "over_its_transition_state_from_the_bound_molecule": {"log10_prefactor_per_second_at_250_C": 14.0, "log10_rate_constant_per_second": {"r²SCAN+rVV10": [-0.2, 2.5, 4.4, 5.7], "rev-vdW-DF2": [4.3, 6.2, 7.4, 8.3], "optB88-vdW": [3.5, 5.5, 6.9, 7.9], "spread": [4.5, 3.7, 3.0, 2.6]}}, "log10_rate_per_site_per_second_if_it_were_the_only_reaction": {"r²SCAN+rVV10": [-0.2, 0.6, 0.4, 0.2], "rev-vdW-DF2": [0.8, 0.5, 0.3, 0.2], "optB88-vdW": [2.6, 2.0, 1.5, 1.3], "spread": [2.8, 1.5, 1.2, 1.1]}}, {"equation": "hexyne → C₆H₉* + H*, by C–H scission", "note": "By r²SCAN+rVV10 at 150 °C its product mostly falls back, so its rate rests on the assumed further step, and would be higher if that is quicker.", "vibrations": "calculated and estimated", "over_its_transition_state_from_the_bound_molecule": {"log10_prefactor_per_second_at_250_C": 13.8, "log10_rate_constant_per_second": {"r²SCAN+rVV10": [-0.5, 2.3, 4.1, 5.5], "rev-vdW-DF2": [0.3, 2.9, 4.7, 5.9], "optB88-vdW": [-0.4, 2.3, 4.2, 5.5], "spread": [0.8, 0.6, 0.6, 0.4]}}, "log10_rate_per_site_per_second_if_it_were_the_only_reaction": {"r²SCAN+rVV10": [-5.8, -6.8, -8.2, -9.2], "rev-vdW-DF2": [-9.9, -11.0, -11.7, -12.2], "optB88-vdW": [-7.1, -8.7, -9.8, -10.6], "spread": [4.1, 4.2, 3.5, 3.0]}}, {"equation": "O–H* + hexyne → O–(hexyne·H)*", "note": "By r²SCAN+rVV10 at 450 °C its product mostly falls back, so its rate rests on the assumed further step, and would be higher if that is quicker.", "vibrations": "calculated and estimated", "over_its_transition_state_from_the_bound_molecule": {"log10_prefactor_per_second_at_250_C": 13.8, "log10_rate_constant_per_second": {"r²SCAN+rVV10": [-4.1, -0.7, 1.6, 3.3], "rev-vdW-DF2": [-2.7, 0.4, 2.6, 4.1], "optB88-vdW": [-4.7, -1.2, 1.2, 3.0], "spread": [2.0, 1.6, 1.4, 1.1]}}, "log10_rate_per_site_per_second_if_it_were_the_only_reaction": {"r²SCAN+rVV10": [-4.2, -2.6, -2.5, -3.9], "rev-vdW-DF2": [-6.3, -5.3, -4.7, -5.8], "optB88-vdW": [-5.6, -4.7, -4.1, -5.0], "spread": [2.1, 2.7, 2.2, 1.9]}}]}, "notes_on_the_results": {"doubts": ["This is one patch of 1.6 nm², whose sites differ from each other and from other patches', and it has many forms of much the same energy. Its thickness and oxygen content were set, and not calculated. In r²SCAN+rVV10 some of its Ru have weak moments, which weren't checked against a measurement."]}, "run_times": ["placing of the adsorbate's starts, by geometry alone: 5 s on 4 vCPUs (Intel Xeon).", "relaxations with a learned potential, and not DFT, 2 runs (148 atoms): 2 to 43 s each on one shared H100.", "anneals by molecular dynamics, and relaxations with a learned potential, and not DFT, 5 runs (148 atoms): 39 to 79 s each on one shared H100.", "search for poses with the learned potential PET-MAD-S 1.6.0 and D3 (148 atoms): 1,714 s on 16 vCPUs (Intel Xeon).", "search for poses with the learned potential PET-OMat-S 1.0.0 and D3 (148 atoms): 1,172 s on 16 vCPUs (Intel Xeon).", "a run of the DFT code that needed more memory, 45 runs (132 to 148 atoms): 941 to 12,286 s each on 16 vCPUs (AMD EPYC, Intel Xeon).", "r²SCAN+rVV10 relaxation, with the learned potential PET-MAD choosing the steps, 11 runs (132 to 148 atoms): 566 to 7,354 s each on 32 vCPUs (AMD EPYC, Intel Xeon).", "r²SCAN+rVV10 single point, with a search for lower electronic states, 29 runs (132 to 148 atoms): 1,155 to 5,240 s each on 16 vCPUs (AMD EPYC, Intel Xeon).", "r²SCAN+rVV10 relaxation of a molecule in the DFT code, with the learned potential PET-MAD choosing the steps (16 atoms): 26 s on 8 vCPUs (AMD EPYC).", "r²SCAN+rVV10 single point of a molecule in the DFT code, with a search for lower electronic states (16 atoms): 35 s on 8 vCPUs (AMD EPYC).", "r²SCAN+rVV10 relaxation, with the learned potential PET-MAD choosing the steps, 10 runs (148 atoms): 60 to 135 s each on one H100.", "search for the step's paths with the learned potential PET-MAD and D3(BJ), 2 runs (148 atoms): 3,698 to 4,322 s each on 32 vCPUs (AMD EPYC).", "r²SCAN+rVV10 search for saddles and their ends in the DFT code, with the learned potential PET-MAD choosing the steps, 4 runs (148 atoms): 519 to 1,027 s each on one H100.", "rev-vdW-DF2 single point of a molecule in the DFT code, with a search for lower electronic states (16 atoms): 27 s on 8 vCPUs (AMD EPYC).", "optB88-vdW single point of a molecule in the DFT code, with a search for lower electronic states (16 atoms): 27 s on 8 vCPUs (AMD EPYC).", "RPBE single point of a molecule in the DFT code, with a search for lower electronic states (16 atoms): 27 s on 8 vCPUs (Intel Xeon).", "rev-vdW-DF2 single point, with a search for lower electronic states, 3 runs (132 to 148 atoms): 596 to 785 s each on 16 vCPUs (AMD EPYC).", "optB88-vdW single point, with a search for lower electronic states, 3 runs (132 to 148 atoms): 945 to 1,431 s each on 16 vCPUs (AMD EPYC, Intel Xeon).", "RPBE single point, with a search for lower electronic states, 3 runs (132 to 148 atoms): 1,036 to 1,360 s each on 16 vCPUs (AMD EPYC, Intel Xeon).", "rev-vdW-DF2 single points on 3 structures in the DFT code, with a search for lower electronic states, 2 runs (148 atoms): 1,846 to 3,351 s each on 16 vCPUs (AMD EPYC, Intel Xeon).", "optB88-vdW single points on 3 structures in the DFT code, with a search for lower electronic states, 2 runs (148 atoms): 2,404 to 2,557 s each on 16 vCPUs (AMD EPYC, Intel Xeon).", "RPBE single points on 3 structures in the DFT code, with a search for lower electronic states, 2 runs (148 atoms): 2,216 to 5,071 s each on 16 vCPUs (AMD EPYC, Intel Xeon).", "r²SCAN+rVV10 search for saddles and their ends in the DFT code, with the learned potential PET-MAD choosing the steps, 4 runs (148 atoms): 8,088 to 19,374 s each on 32 vCPUs (AMD EPYC, Intel Xeon).", "rev-vdW-DF2 single points on 5 structures in the DFT code, with a search for lower electronic states (148 atoms): 3,870 s on 16 vCPUs (AMD EPYC).", "optB88-vdW single points on 5 structures in the DFT code, with a search for lower electronic states (148 atoms): 3,822 s on 16 vCPUs (AMD EPYC).", "RPBE single points on 5 structures in the DFT code, with a search for lower electronic states (148 atoms): 3,793 s on 16 vCPUs (AMD EPYC).", "rev-vdW-DF2 single points on 4 structures in the DFT code, with a search for lower electronic states (148 atoms): 4,133 s on 16 vCPUs (Intel Xeon).", "optB88-vdW single points on 4 structures in the DFT code, with a search for lower electronic states (148 atoms): 4,474 s on 16 vCPUs (Intel Xeon).", "RPBE single points on 4 structures in the DFT code, with a search for lower electronic states (148 atoms): 4,367 s on 16 vCPUs (Intel Xeon).", "r²SCAN+rVV10 force constants by finite differences in the DFT code, 31 runs (132 to 148 atoms): 1,404 to 10,554 s each on 32 vCPUs (AMD EPYC, Intel Xeon).", "r²SCAN+rVV10 force constants by finite differences in the DFT code (16 atoms): 436 s on 8 vCPUs (AMD EPYC).", "r²SCAN+rVV10 force constants by finite differences in the DFT code, with no result as it ran out of memory: 4,967 s on 16 vCPUs (Intel Xeon)."]}